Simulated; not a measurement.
{"property": "core-level binding energies and their shifts (XPS)", "surface": "bare Co(0001)", "species": "What this step leaves on the surface.", "step": "Dissociative adsorption, on bare Co(0001): AlMe₃ monomer dissociates at its bond to Me", "equation": "AlMe₃ → AlMe₂* + Me*", "notation": "A star marks what is bound to the surface. Me is methyl. AlMe₃ arrives as a monomer. Such compounds can form dimers or chains, and the energies leave out what it takes to part those.", "molecules": ["AlMe₃, trimethylaluminium (TMA)"], "structure_from": "r²SCAN+rVV10 in our DFT code relaxed it, after a search with a learned potential. In that functional the step's energy is -1.94 eV, where a negative one is downhill. That doesn't show that the step occurs, and the product may have lower forms.", "series": ["Core levels after a step on several surfaces: AlMe₃ monomer dissociates at its bond to Me, changing the surface", "Core levels after a step on bare Co(0001): MMe₃ dissociates at its bond to Me, changing the central atom M", "Core levels after a step on bare Co(0001): AlL₃ dissociates at its bond to L, changing the ligand L", "Core levels after a step on bare Co(0001): a precursor of Al dissociates at its bond to Me, changing the rest of the precursor", "Core levels after a step on bare Co(0001): AlMe₃ monomer loses one Me after another, the first as it arrives from the gas, changing the number of ligands already lost"], "slab": "The slab was cut from the bulk crystal, with 4 atomic layers. The lowest 2 are held at the bulk's places. Here its cell has 64 Co, Al, 3 C and 9 H in all, on 0.84 nm², which makes 1.19 of the added species per nm².", "definition": "A binding energy is the energy that takes one electron out of that atom's core shell, with the other electrons relaxed and the nuclei held, as in the main line of an X-ray photoelectron spectrum (XPS). It counts from the Fermi level. For a shift from a gas, the clean face's work function is added. A shift is this line less the other, so that a positive one is a higher binding energy. Its initial-state part is the change in the depth of the shell's Kohn–Sham level without a hole, and its final-state part is the rest, which is negative where the hole is better screened. Satellites, multiplets and vibrations are left out.", "method": "Plane-wave PAW DFT in VASP 6.6.1, in r²SCAN, RPBE and PBEsol, all on that one structure, with a cutoff of 450 eV, real-space projectors, Gaussian smearing of 0.15 eV, a shifted 3×3 mesh, and the Coulomb kernel cut off across the vacuum. The PAW files are Co, Al_GW, C and H. Each energy is the difference of two self-consistent total energies, with and without the hole (ΔSCF). The hole is spherical and has no spin, and the rest of the core is frozen. The runs are spin-polarised, with a free moment. The electron goes to the Fermi level. Our own classical correction, for a charge and its mirror image with the calculated dipole, takes out the repulsion of the hole's periodic images. Charges are Bader's, from critic2, and count the hole's own. They're only a rough guide to a shift, since a hole makes its atom's basin swell, and the border between two atoms of one element moves easily. So a species' gain of Bader electrons overstates what the hole draws from the slab, most of all where its atom is bonded to the surface. A bond here is a distance within about 0.4 Å of the sum of two covalent radii. For H that is 0.3 Å, so a line's fragment may be named without an H that bridges to the surface.", "scale": "The calculation gives only differences, so each functional is made to match one measured line of each element, which no shift depends on: Al 2p3/2 at 72.7 eV from the Fermi level in aluminium (as given by Preobrajenski et al., 2021); C 1s at 290.84 eV in CH4 gas (as given by Wang and Chong, 2025); Co 2p3/2 at 778.06 eV from the Fermi level in CoTe₂ (as given by Shelke et al., 2025).", "known_errors": "Our lab check was on faces of metals, clean and with atoms or small molecules. r²SCAN missed 19 measured shifts of the substrate's own top atoms by 0.07 eV on average, or 20% of their mean size (RPBE by 0.06 eV and PBEsol by 0.06 eV), and by 0.1 at most, and had the right sign in 15 of the 15 of 0.2 eV or more. It missed 34 binding energies by 0.20 eV on average, or 0.05% (RPBE by 0.26 eV and PBEsol by 0.27 eV), and by 0.7 at most. In a change of those from one species or surface to another it missed by 0.29 eV, or 23% of the changes' mean size. That met our own marks. It had no case like this one, with such a species on this sort of substrate, so these values' errors may be larger. The scale of Al and Co is set in a metallic crystal, and carries over to other materials less well. On such scales r²SCAN's binding energies of gases were off from measurements by -0.1 to +0.1 eV for Sn, -1.2 to -0.3 eV for Ti, -1.1 to -0.3 eV for Cr, +0.3 to +0.4 eV for Fe and +0.2 to +0.9 eV for Co (at most 0.3%), and no other element was tested. A distance between such a line and another element's has that error too, and shifts between like compounds should be surer. On the molecules by which we chose the PAW files, r²SCAN's shifts differed on average from those of all-electron PySCF, whose whole core relaxes, by 0.15 eV for Al (6%; 6 molecules; 0.09 eV in the final-state part alone), 0.05 eV for C (1%; 10 molecules; 0.03 eV in the final-state part alone) and 0.04 eV for Co (5%; 2 molecules; 0.17 eV in the final-state part alone). In tests on Al, Cu or Ru, a line moved by 0.02 eV on average and 0.07 at most with the holes twice as far apart, at the same coverage (6 holes, in PBEsol); by 0.01 eV on average and 0.02 at most with a finer k-mesh (6 holes, in PBEsol); by 0.04 eV on average and 0.14 at most with a cutoff of 600 eV and exact projectors (6 holes, in r²SCAN). At the top of a tall species the holes' distance moved one by 0.11 eV. No thicker slab of a metal was tested. No shift of a surface species from a free molecule was checked against measurements, and such a one also has the error of the face's vacuum level. The lines are for this coverage, and include the field of the species in the other cells. In three PBEsol tests outside metals, a quarter of the coverage moved a line by 0.14 to 0.37 eV, or 14 to 27% of the species' change to the vacuum level. A line also depends on its structure: bonds 0.02 Å shorter moved one molecule's Hf 4f by 0.22 eV.", "doubts_on_the_structure": ["Each line's atom is described by its bonds in the structure that was used."], "substrate": {"about": "Its own lines are of a hole in a supercell of 36 atoms of the bulk crystal, at the slab's calculated lattice. The scales' crystals have lattices of their own, so even a pure metal's line can differ a little from the one that sets its scale.", "binding_energy_eV": {"Co 2p3/2": {"r²SCAN": 778.42, "RPBE": 778.29, "PBEsol": 778.35}}, "clean_face's_work_function_eV": {"r²SCAN": 5.01, "RPBE": 4.78, "PBEsol": 5.1}, "work_function_with_the_species_in_r²SCAN_eV": 4.51}, "lines": [{"line": "Al 2p3/2", "atom": "Al1", "which_is": "Al in C2H6Al, bonded to 2 C, and to 3 Co of the surface", "atoms_like_it_with_itself": 1, "bond_lengths_ang": {"C": [1.97, 1.98], "surface Co": [2.54, 2.56, 2.69]}, "height_over_the_clean_face's_outermost_heavy_atom_ang": 2.2, "binding_energy_eV": {"r²SCAN": 72.18, "RPBE": 72.23, "PBEsol": 72.23}, "shifts": [{"from": "free AlMe3's Al bonded to 3 C", "eV": {"r²SCAN": -2.14, "RPBE": -2.26, "PBEsol": -1.99}, "initial-state_part_in_r²SCAN_eV": 1.09, "final-state_part_in_r²SCAN_eV": -3.23}], "in_r²SCAN": {"bader_charge_without_and_with_the_hole_e": [1.99, 1.23], "species'_gain_of_bader_electrons_with_the_hole": 1.47, "correction_for_the_hole's_images_already_included_eV": -0.01}}, {"line": "C 1s", "atom": "C2", "which_is": "C in CH3, bonded to 3 H, and to 3 Co of the surface", "atoms_like_it_with_itself": 1, "bond_lengths_ang": {"H": [1.11, 1.11, 1.11], "surface Co": [2.16, 2.16, 2.16]}, "height_over_the_clean_face's_outermost_heavy_atom_ang": 1.7, "binding_energy_eV": {"r²SCAN": 283.72, "RPBE": 283.86, "PBEsol": 283.91}, "shifts": [{"from": "free AlMe3's C bonded to 3 H and Al", "eV": {"r²SCAN": -0.72, "RPBE": -0.8, "PBEsol": -0.53}, "initial-state_part_in_r²SCAN_eV": 2.5, "final-state_part_in_r²SCAN_eV": -3.22}], "in_r²SCAN": {"bader_charge_without_and_with_the_hole_e": [-0.4, -1.24], "species'_gain_of_bader_electrons_with_the_hole": 0.66, "correction_for_the_hole's_images_already_included_eV": -0.01}}, {"line": "C 1s", "atom": "C3", "which_is": "C in C2H6Al, bonded to 3 H and Al", "atoms_like_it_with_itself": 2, "bond_lengths_ang": {"H": [1.09, 1.1, 1.1], "Al": [1.97]}, "height_over_the_clean_face's_outermost_heavy_atom_ang": 3.4, "binding_energy_eV": {"r²SCAN": 283.01, "RPBE": 283.1, "PBEsol": 283.09}, "shifts": [{"from": "free AlMe3's C bonded to 3 H and Al", "eV": {"r²SCAN": -1.42, "RPBE": -1.56, "PBEsol": -1.35}, "initial-state_part_in_r²SCAN_eV": 0.77, "final-state_part_in_r²SCAN_eV": -2.19}], "in_r²SCAN": {"bader_charge_without_and_with_the_hole_e": [-0.69, -1.34], "species'_gain_of_bader_electrons_with_the_hole": 0.61, "range_of_the_like_atoms'_initial-state_shifts_from_this_one_eV": [0.0, 0.13], "correction_for_the_hole's_images_already_included_eV": -0.15}}, {"line": "Co 2p3/2", "atom": "Co4", "which_is": "surface Co bonded to 9 Co, and to Al of the species", "atoms_like_it_with_itself": 3, "bond_lengths_ang": {"Co": "2.38 to 2.48", "species Al": [2.56]}, "height_over_the_clean_face's_outermost_heavy_atom_ang": 0.0, "doubt": "The atom has a moment, so its measured line is split by the hole's spin, and this is only about the mean of those parts.", "binding_energy_eV": {"r²SCAN": 778.35, "RPBE": 778.16, "PBEsol": 778.2}, "shifts": [{"from": "the substrate's own line", "eV": {"r²SCAN": -0.07, "RPBE": -0.13, "PBEsol": -0.15}, "initial-state_part_in_r²SCAN_eV": -0.14, "final-state_part_in_r²SCAN_eV": 0.07}], "in_r²SCAN": {"bader_charge_without_and_with_the_hole_e": [-0.33, -0.35], "moment_without_and_with_the_hole_muB": [1.73, 0.43], "range_of_the_like_atoms'_initial-state_shifts_from_this_one_eV": [-0.02, 0.07], "correction_for_the_hole's_images_already_included_eV": 0.0}}, {"line": "Co 2p3/2", "atom": "Co5", "which_is": "surface Co bonded to 9 Co, and to C of the species", "atoms_like_it_with_itself": 3, "bond_lengths_ang": {"Co": "2.41 to 2.50", "species C": [2.16]}, "height_over_the_clean_face's_outermost_heavy_atom_ang": 0.0, "doubt": "The atom has a moment, so its measured line is split by the hole's spin, and this is only about the mean of those parts.", "binding_energy_eV": {"r²SCAN": 778.34, "RPBE": 778.14, "PBEsol": 778.19}, "shifts": [{"from": "the substrate's own line", "eV": {"r²SCAN": -0.07, "RPBE": -0.15, "PBEsol": -0.16}, "initial-state_part_in_r²SCAN_eV": -0.1, "final-state_part_in_r²SCAN_eV": 0.03}], "in_r²SCAN": {"bader_charge_without_and_with_the_hole_e": [0.12, -0.01], "moment_without_and_with_the_hole_muB": [1.82, 0.48], "correction_for_the_hole's_images_already_included_eV": 0.0}}], "agreement_of_the_functionals": {"shifts_whose_sign_they_agree_on": 3, "shifts_whose_sign_they_disagree_on": 0, "other_shifts_within_0.1_eV_of_zero_in_one_or_more": 2, "their_mean_span": "0.19 eV, or 21% of the shifts' mean size"}, "clean_face's_top_atoms'_binding_energies_in_r²SCAN_eV": ["Co bonded to 9 Co, 0.0 Å deep: 778.28", "Co bonded to 12 Co, 1.9 Å deep: 778.47"], "structure": {"about": "In Å, with z along the outward normal. The atoms with lines are numbered, and the rest of the species and the slab's nearest atoms follow.", "cell_ang": [[9.853, 0.0, 0.0], [-4.927, 8.533, 0.0], [0.0, 0.0, 21.0]], "atoms": ["Al1 0.00 0.00 0.00", "C2 5.15 -0.15 -0.49", "C3 -1.31 0.80 1.23", "Co4 -1.02 -0.87 -2.18", "Co5 3.92 -0.86 -2.12", "C 1.47 -0.95 0.94", "H 2.16 -1.56 0.35", "H 0.99 -1.61 1.66", "H 2.06 -0.21 1.49", "H 5.15 0.87 -0.07", "H 6.04 -0.65 -0.05", "H 4.27 -0.66 -0.06", "H -1.78 0.02 1.84", "H -0.79 1.47 1.92", "H -2.10 1.37 0.74", "Co 5.15 1.28 -2.10", "Co 6.40 -0.86 -2.11", "Co -2.26 -0.15 -4.09", "Co -1.01 -2.29 -4.10", "Co 0.23 -0.15 -4.10", "Co 2.68 -0.15 -4.07", "Co 3.91 -2.27 -4.09", "Co 5.14 -0.14 -4.08", "Co -2.24 -2.98 -2.17", "Co -2.20 1.28 -2.16", "Co 0.21 -2.99 -2.17", "Co 1.44 -0.85 -2.10", "Co 2.68 -3.00 -2.19", "Co 0.22 1.28 -2.18", "Co 5.15 -3.02 -2.19", "Co 2.65 1.29 -2.17", "Co 6.38 -2.27 -4.09", "Co 1.45 -2.27 -4.08", "Co -1.02 1.99 -4.11", "Co 3.92 1.98 -4.08", "Co 6.38 3.41 -2.18", "Co 3.91 3.41 -2.18"]}, "run_times": ["the ground state of a slab in VASP, in PBEsol and then RPBE and then r²SCAN (77 atoms): 3,727 s on 16 vCPUs (AMD EPYC).", "a core hole of a slab in VASP, in PBEsol and then RPBE and then r²SCAN, 5 runs (77 atoms): 4,797 to 8,156 s each on 16 vCPUs (AMD EPYC)."]}